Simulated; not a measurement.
{"formula": "BaPb(SO4)2", "space_group": "Pmc2_1", "property": "band gap", "method": {"name": "HSE06, without phonons or spin–orbit coupling, but for the values that name the coupling", "program": "dft", "known_error": "In our tests on 56 compounds of Tl, Pb or Bi, HSE06 without spin–orbit coupling missed the measured gap by 0.5 eV on average, and was usually too wide."}, "notes": ["The change that spin–orbit coupling makes to the gap is from HSE06 made self-consistent with it.", "In our tests on 16 gaps under 4 eV, HSE06 with the coupling was 0.2 eV narrower than measured on average, and it can be 1 eV narrower in an ionic crystal.", "Coordinates of k are in the reciprocal axes of the conventional cell."], "values": {"band_gap_eV": 6.08, "gap_type": "indirect", "valence_top_at": "zone-boundary point k = (0.5, 0, 0)", "conduction_bottom_at": "zone-boundary point k = (0.5, 0.5, 0)", "least_direct_gap_eV": 6.17, "least_direct_gap_at": "zone-boundary point k = (0.5, 0.5, 0)", "band_gap_with_spin_orbit_eV": 5.35, "least_direct_gap_with_spin_orbit_eV": 5.44}, "structure": {"cell": {"a": 5.452, "b": 7.008, "c": 8.679}, "sites": [["Ba", "2a", 0, 0.0851, 0], ["Pb", "2b", 0.5, 0.4048, 0.358], ["S", "2a", 0, 0.4327, 0.6076], ["S", "2b", 0.5, 0.0607, 0.7426], ["O", "2a", 0, 0.3182, 0.4638], ["O", "2a", 0, 0.3118, 0.7445], ["O", "2b", 0.5, 0.1391, 0.5854], ["O", "2b", 0.5, 0.2108, 0.8623], ["O", "4c", 0.2226, 0.4422, 0.1057], ["O", "4c", 0.2814, 0.0645, 0.264]], "relaxed_in": "r²SCAN", "starting_structure": "a calculated one from the Materials Project"}, "ground_state": {"method": "r²SCAN", "program": "dft", "energy_above_hull_meV_per_atom": 5, "band_gap_eV": 5.11, "band_gap_with_spin_orbit_eV": 4.36, "magnetic_order": "none"}, "run_times": {"this_property": ["HSE06 single point with band energies, 2 runs (24 atoms): 30 s (24 k-points, bands at 5 k-points) and 30 s (12 k-points, bands at 3 k-points) on 16 vCPUs (Intel Xeon).", "HSE06+SOC single point with band energies (24 atoms, 12 k-points, bands at 3 k-points): 93 s on 32 vCPUs (Intel Xeon).", "Together these used 66 vCPU-minutes."]}}